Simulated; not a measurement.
{"formula": "C2H5N3NaO4PS", "space_group": "P-1", "property": "effective masses", "method": {"name": "r²SCAN+rVV10 without spin–orbit coupling or phonons, as the bare bands' conductivity masses, averaged over each edge's carriers at 300 K", "program": "The DFT code and BoltzTraP2 26.3.1"}, "notes": ["A carrier's mass is the harmonic mean over directions.", "The distance to the next band is the least at one k-point, among the states within 0.1 eV of the edge.", "A density-of-states mass gives the effective density of states at 300 K, and can lie under the conductivity mass where a band isn't parabolic.", "Values are capped at 50 mₑ. A heavier mass is only rough, and the interpolation's noise can make it far too light.", "Coordinates of k are in the reciprocal axes of the conventional cell.", "The remaining notes are on the crystal's structure and ground state.", "The gap in r²SCAN+rVV10 is typically 20 to 30% too narrow, by our tests."], "caution": "Some of these results are doubtful; see the notes after them.", "values": {"electron_mass_mₑ": 4.8, "electron_masses_by_direction_mₑ": {"at 7° from b": 2.1, "at 29° from [10−1]": 11, "at 14° from [101]": 17}, "electron_mass_within_layers_mₑ": 3.6, "electron_density_of_states_mass_mₑ": 6.8, "effective_density_of_conduction_states_at_300_K_per_cm3": 4.4e+20, "conduction_bottom_at": "near k = (−0.34, 0.08, 0.54)", "distance_to_the_next_conduction_band_eV": 0.28, "hole_mass_mₑ": 33, "hole_masses_by_direction_mₑ": {"at 4° from the normal to the bc plane": 17, "at 25° from b": "over 50", "at 7° from [011]": "over 50"}, "hole_mass_within_layers_mₑ": 26, "hole_density_of_states_mass_mₑ": 17, "effective_density_of_valence_states_at_300_K_per_cm3": 1.7e+21, "valence_top_at": "zone-boundary point k = (0.5, 0, 0)", "distance_to_the_next_valence_band_eV": 0.03}, "structure": {"cell": {"a": 5.771, "b": 6.635, "c": 10.362, "alpha": 91.76, "beta": 94.12, "gamma": 107.23}, "sites": [["Na", "2i", -0.0342, 0.3417, 0.2796], ["C", "2i", 0.2488, 1.0104, 0.1498], ["C", "2i", 0.3127, 0.7114, 0.0247], ["P", "2i", 0.4953, 0.2196, 0.7264], ["O", "2i", 0.166, 0.1625, 0.1424], ["O", "2i", 0.2614, 0.6064, 0.9197], ["O", "2i", 0.3641, 0.6558, 0.6004], ["O", "2i", 0.3238, 0.607, 0.3376], ["N", "2i", 0.1907, 0.8553, 0.0511], ["N", "2i", 0.4001, 0.9896, 0.2497], ["N", "2i", 0.4889, 0.6985, 0.1146], ["H", "2i", 0.0561, 0.8583, 0.9803], ["H", "2i", 0.3426, 0.6522, 0.5052], ["H", "2i", 0.4209, 0.4102, 0.9057], ["H", "2i", 0.4557, 0.5564, 0.6184], ["H", "2i", 0.5368, 0.8826, 0.6832], ["S", "2i", 0.1667, 0.1235, 0.6432]], "relaxed_in": "r²SCAN+rVV10", "starting_structure": "a calculated one from the Materials Project"}, "ground_state": {"method": "r²SCAN+rVV10", "program": "dft", "energy_above_hull_meV_per_atom": 99, "magnetic_order": "none"}, "notes_on_the_results": {"notes": ["Holes, whose edge lies at the zone-boundary point k = (0.5, 0, 0): 17.1 mₑ at 4° from the normal to the bc plane, 50 at 25° from b and 82 at 7° from [011], with a harmonic mean of 33.1. Within the layers the mass runs from 17.3 mₑ at 6° from the normal to the bc plane to 54 at 3° from b, with a harmonic mean of 26.2, or 25.7 with the heavier counted as 50. Their density-of-states mass, with all bands and valleys, is 16.8 mₑ. At the edge's own wavevector, the next band lies 0.13 eV lower. Among the states within 0.1 eV of the edge, that vertical distance falls to about 0.03 eV.", "The remaining notes are on the crystal's structure and ground state.", "The crystal's relaxation moved far from the starting structure."], "on_the_method": {"known_error": "We have no test on bands as narrow as its electrons' and holes', whose masses depend strongly on the functional, and whose real carriers often hop as small polarons."}}, "run_times": {"this_property": ["r²SCAN+rVV10 single point with band energies, 6 runs (34 atoms, 24 k-points): from 6 s (bands at 7 k-points) to 47 s (bands at 320 k-points) on 16 vCPUs (AMD EPYC), summing to 2.4 min.", "BoltzTraP2, band interpolation and Boltzmann transport (34 atoms, 6 bands, 339 irreducible k-points): 5 s on 4 vCPUs (AMD EPYC).", "Together these used 38 vCPU-minutes."]}}